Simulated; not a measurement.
{"material": "amorphous SiO₂/largely crystalline HfO₂ with an oxide layer of 75% Na and 25% Mo", "family": "dipole layers between amorphous silica and largely crystalline hafnia", "design": {"dopant": "Na", "codopant": "Mo", "share": 25}, "added_cations_1e14_per_cm2": {"Mo": 1.81, "Na": 5.44}, "method": "Learned potentials made this structure. NEP89 quenched the two films, and PET-MAD relaxed them, and then, with every mass set to 25 u, melted the middle of the stack at 5000 K, held it at 3200 K for 4.5 ps, cooled it to 1400 K in 9 ps and then to 100 K, and relaxed it. r²SCAN at 500 eV (PAW, Γ point, dipole correction) then relaxed it for up to 12 steps, towards 0.12 eV/Å. Atoms tagged 0 stayed where the potentials put them, and those tagged 2 moved as one body. The undoped stacks' and crystalline oxides' values were calculated beforehand in the DFT code, with the same PAW files. A threshold shift is the vacuum step of a blank, which is the same stack with a layer of HfO₂, less this stack's.", "check_against_measurements": "This method missed its check: for six elements, differences between mean shifts were 0.32 V off, where 0.25 was allowed and predicting no change gives 0.44. That supports a large change's direction, and not its size. The other quantities are unchecked. No measured shift was compared for Mo. No measured shift was compared for Na.", "limits": "There is no silicon channel, gate metal or fixed charge, and the layer was put at the interface by hand. The potentials have no explicit long-range electrostatics. PET-MAD's energies favour large dipoles more than r²SCAN's do, so it probably exaggerates differences between layers. The slab's free faces can set its gap. The melt's height is fixed by an assumed volume for each oxide, which the added thickness mostly repeats.", "note": "This is one small glass. Its step scatters from glass to glass by 0.6 to 1.2 V, depending on the layer, so only the mean of many is a prediction. A state's shares are as the DFT code divides it among the atoms, and another division would give other shares.", "zero_of_the_shifts": "The blank only adds HfO₂ to HfO₂, which should shift nothing, yet its vacuum step lies 0.26 ± 0.05 V from that of the stack with no layer, for an unknown cause. So the zero of these shifts is unsure by about that much, and those from the blank were mostly more negative than the measured ones.", "threshold_shift_of_all_cells_V": {"mean": -1.388, "standard_error": 0.07, "cells": 127, "mean_from_the_stack_with_no_layer": -1.122}, "r2SCAN": {"vacuum_step_hafnia_less_silica_eV": -0.506, "slab_gap_eV": 2.999, "highest_filled_state_shares": {"O": 0.95, "Si": 0.0, "Hf": 0.05, "Mo": 0.0, "Na": 0.0}, "lowest_empty_state_shares": {"O": 0.39, "Si": 0.0, "Hf": 0.05, "Mo": 0.55, "Na": 0.0}, "threshold_shift_V": -1.134, "largest_force_left_eV_per_angstrom": 0.117, "dopants": {"Mo": {"effective_coordination_number": 4.05, "oxygen_bond_angstrom": 1.788, "share_of_its_oxygens_on_Si": 0.0, "share_of_its_oxygens_on_Hf": 0.67}, "Na": {"effective_coordination_number": 3.49, "oxygen_bond_angstrom": 2.408, "share_of_its_oxygens_on_Si": 0.45, "share_of_its_oxygens_on_Hf": 0.65}}, "Si_O_Si_bridges": 43, "oxygens_on_one_Si": 10, "O_O_bonds": 0}, "HSE06_on_that_structure": {"vacuum_step_hafnia_less_silica_eV": -0.584, "slab_gap_eV": 4.113}, "structure_from_the_learned_potentials": {"cell_angstrom": [10.5, 10.5, 29.0], "elements": "O O Si O Si O Si O O O O Si O Si O O Si O O O O O O Si O O O O Si O O O Si Si Si O O Si O O Si O Si O O Si Si O O Si O Si Si O Si Si O O O O O O O O O O O Si O O Si Si O O Hf Hf O O O Hf Hf O O O O Hf Hf O Hf O Hf Hf O O O O O O O Hf Hf O O O O O O O O O Hf Hf O O O Hf Hf O O Hf O Hf O O O O Hf O Hf Hf O Hf Hf O O O O O Hf O Hf O O O Mo O Na O O O O Na O O Na Na Mo Na O Na O", "tags": "00001100111011010101000000110000100001011011001110101111010001100100101011122122111212212221211121221111211112211212122221222111222112221212122111111111111111111", "positions_angstrom": [[2.664, 7.051, 7.56], [5.564, 3.476, 8.031], [6.219, 0.589, 7.061], [2.446, 10.055, 8.971], [4.804, 2.152, 11.436], [7.146, 9.565, 10.104], [6.163, 3.412, 6.53], [1.375, 8.033, 5.527], [8.93, 9.41, 11.96], [6.507, 6.181, 10.009], [2.976, 9.438, 11.716], [8.824, 4.387, 7.349], [7.693, 5.196, 12.301], [3.01, 2.34, 17.175], [7.292, 1.156, 8.173], [2.685, 6.933, 12.236], [5.41, 6.345, 6.037], [3.8, 7.29, 9.876], [6.736, 7.254, 5.728], [10.364, 10.242, 9.856], [0.376, 8.959, 7.778], [8.032, 5.595, 8.028], [9.531, 3.603, 8.589], [0.558, 3.048, 8.611], [3.46, 4.846, 8.609], [6.916, 9.828, 6.326], [6.666, 7.664, 16.417], [5.67, 1.11, 10.466], [0.179, 8.973, 6.18], [4.008, 6.889, 5.343], [3.392, 2.081, 8.631], [5.607, 4.732, 5.713], [3.463, 5.498, 12.379], [7.649, 8.38, 6.519], [3.836, 6.4, 8.487], [9.908, 4.815, 6.208], [5.872, 1.86, 6.064], [9.612, 0.187, 11.195], [5.21, 6.528, 7.636], [1.335, 8.083, 10.194], [1.966, 3.185, 11.429], [7.77, 8.082, 8.129], [6.539, 6.109, 11.678], [8.701, 7.355, 10.281], [9.162, 8.438, 5.881], [3.307, 0.58, 8.009], [7.709, 6.767, 9.076], [0.218, 0.719, 12.212], [2.694, 4.612, 11.222], [0.934, 4.253, 6.102], [5.502, 2.34, 12.82], [4.21, 3.451, 8.895], [7.093, 0.673, 9.807], [5.042, 5.73, 12.152], [1.008, 9.323, 9.192], [7.864, 8.52, 11.136], [0.987, 2.714, 5.481], [4.747, 3.421, 10.419], [1.383, 4.032, 7.632], [1.86, 5.415, 5.469], [4.829, 0.07, 7.757], [1.1, 2.902, 10.093], [8.391, 1.224, 10.726], [2.594, 0.757, 6.554], [7.766, 3.491, 6.549], [0.914, 3.373, 12.612], [0.278, 0.039, 5.674], [2.464, 6.873, 5.94], [6.841, 7.71, 12.088], [0.528, 1.597, 7.862], [2.781, 7.991, 10.994], [1.073, 1.298, 6.333], [9.628, 8.974, 17.538], [3.922, 7.392, 15.385], [3.707, 5.495, 19.514], [2.459, 8.766, 23.236], [0.989, 8.769, 21.843], [3.071, 1.92, 11.704], [8.96, 8.777, 21.636], [2.461, 1.764, 23.236], [3.349, 8.789, 19.61], [5.048, 0.001, 19.865], [4.846, 7.046, 20.066], [1.314, 0.017, 23.657], [6.955, 2.497, 18.967], [2.46, 5.262, 23.234], [10.377, 3.515, 22.12], [1.86, 1.145, 17.088], [7.714, 5.268, 23.22], [3.758, 7.015, 23.606], [5.123, 7.016, 22.13], [5.055, 1.984, 19.165], [3.757, 0.015, 23.611], [2.7, 3.501, 16.128], [4.383, 8.738, 17.918], [1.725, 1.506, 14.463], [8.96, 1.766, 21.638], [10.211, 0.136, 20.048], [0.992, 5.265, 21.837], [5.121, 0.016, 22.133], [0.103, 1.393, 15.891], [5.869, 5.339, 15.219], [7.495, 7.833, 19.094], [10.289, 7.152, 19.884], [3.706, 8.77, 21.65], [1.207, 7.112, 16.898], [4.869, 3.792, 20.007], [4.562, 1.844, 17.183], [3.209, 4.705, 13.744], [6.236, 8.767, 21.837], [5.124, 3.515, 22.13], [1.12, 1.462, 19.169], [10.328, 2.957, 19.96], [6.238, 1.764, 21.844], [1.731, 4.884, 18.709], [10.379, 7.016, 22.119], [9.137, 8.876, 19.478], [9.011, 7.02, 23.588], [6.567, 0.014, 23.655], [7.713, 8.768, 23.222], [8.964, 5.268, 21.635], [8.377, 9.188, 16.077], [1.313, 3.516, 23.657], [9.009, 0.019, 23.599], [3.71, 1.763, 21.65], [6.89, 10.178, 16.96], [0.681, 7.476, 14.993], [2.186, 10.312, 19.462], [7.715, 1.765, 23.226], [10.375, 0.019, 22.123], [3.758, 3.512, 23.606], [1.897, 0.137, 13.006], [6.244, 9.263, 18.531], [6.238, 5.268, 21.836], [6.568, 3.52, 23.651], [1.316, 7.014, 23.652], [9.695, 5.486, 17.918], [9.008, 3.518, 23.591], [8.673, 1.71, 19.498], [3.71, 5.262, 21.65], [1.453, 3.878, 14.492], [0.992, 1.767, 21.841], [6.569, 7.018, 23.65], [7.741, 10.396, 19.529], [5.216, 6.598, 16.225], [2.327, 7.113, 19.442], [7.635, 2.937, 12.397], [0.624, 5.715, 14.19], [10.256, 3.203, 15.371], [2.87, 2.59, 18.814], [9.252, 0.188, 15.171], [4.817, 3.347, 14.716], [1.521, 9.165, 14.284], [9.272, 7.724, 14.938], [10.008, 5.626, 11.896], [7.65, 5.569, 19.691], [0.644, 6.241, 18.424], [3.203, 9.569, 16.204], [4.596, 5.686, 17.696], [8.116, 5.739, 14.59], [9.947, 1.502, 17.864]]}, "structure_after_r2SCAN": {"cell_angstrom": [10.5, 10.5, 29.0], "elements": "O O Si O Si O Si O O O O Si O Si O O Si O O O O O O Si O O O O Si O O O Si Si Si O O Si O O Si O Si O O Si Si O O Si O Si Si O Si Si O O O O O O O O O O O Si O O Si Si O O Hf Hf O O O Hf Hf O O O O Hf Hf O Hf O Hf Hf O O O O O O O Hf Hf O O O O O O O O O Hf Hf O O O Hf Hf O O Hf O Hf O O O O Hf O Hf Hf O Hf Hf O O O O O Hf O Hf O O O Mo O Na O O O O Na O O Na Na Mo Na O Na O", "tags": "00001100111011010101000000110000100001011011001110101111010001100100101011122122111212212221211121221111211112211212122221222111222112221212122111111111111111111", "positions_angstrom": [[2.664, 7.051, 7.56], [5.564, 3.476, 8.031], [6.219, 0.589, 7.061], [2.446, 10.055, 8.971], [4.833, 2.19, 11.44], [7.165, 9.588, 10.103], [6.163, 3.412, 6.53], [1.375, 8.033, 5.527], [8.965, 9.45, 11.952], [6.551, 6.196, 10.017], [2.966, 9.515, 11.672], [8.824, 4.387, 7.349], [7.746, 5.236, 12.322], [3.099, 2.679, 17.184], [7.292, 1.156, 8.173], [2.753, 7.0, 12.231], [5.41, 6.345, 6.037], [3.81, 7.319, 9.857], [6.736, 7.254, 5.728], [10.382, 10.265, 9.859], [0.376, 8.959, 7.778], [8.032, 5.595, 8.028], [9.531, 3.603, 8.589], [0.558, 3.048, 8.611], [3.46, 4.846, 8.609], [6.916, 9.828, 6.326], [6.835, 7.824, 16.18], [5.69, 1.137, 10.471], [0.179, 8.973, 6.18], [4.008, 6.889, 5.343], [3.392, 2.081, 8.631], [5.607, 4.732, 5.713], [3.514, 5.554, 12.329], [7.649, 8.38, 6.519], [3.836, 6.4, 8.487], [9.908, 4.815, 6.208], [5.872, 1.86, 6.064], [9.636, 0.236, 11.195], [5.21, 6.528, 7.636], [1.344, 8.088, 10.193], [1.986, 3.27, 11.41], [7.77, 8.082, 8.129], [6.596, 6.139, 11.684], [8.74, 7.389, 10.265], [9.162, 8.438, 5.881], [3.307, 0.58, 8.009], [7.742, 6.775, 9.08], [0.232, 0.81, 12.199], [2.723, 4.688, 11.166], [0.934, 4.253, 6.102], [5.525, 2.373, 12.825], [4.21, 3.451, 8.895], [7.11, 0.694, 9.811], [5.092, 5.772, 12.117], [1.008, 9.327, 9.195], [7.909, 8.552, 11.126], [0.987, 2.714, 5.481], [4.764, 3.445, 10.412], [1.383, 4.032, 7.632], [1.86, 5.415, 5.469], [4.829, 0.07, 7.757], [1.134, 2.923, 10.079], [8.405, 1.257, 10.717], [2.594, 0.757, 6.554], [7.766, 3.491, 6.549], [0.921, 3.497, 12.57], [0.278, 0.039, 5.674], [2.464, 6.873, 5.94], [6.896, 7.74, 12.086], [0.528, 1.597, 7.862], [2.804, 8.052, 10.982], [1.073, 1.298, 6.333], [9.844, 9.435, 17.569], [4.049, 7.641, 15.315], [3.83, 6.055, 19.527], [2.542, 9.326, 23.242], [1.071, 9.329, 21.848], [3.09, 1.998, 11.709], [9.042, 9.337, 21.641], [2.544, 2.324, 23.241], [3.43, 9.361, 19.617], [5.142, 0.557, 19.891], [4.947, 7.63, 20.056], [1.396, 0.577, 23.662], [7.029, 3.008, 18.948], [2.543, 5.822, 23.239], [10.46, 4.075, 22.126], [1.958, 1.483, 17.136], [7.796, 5.827, 23.226], [3.841, 7.574, 23.612], [5.206, 7.576, 22.136], [5.122, 2.522, 19.192], [3.84, 0.575, 23.617], [2.734, 3.796, 16.109], [4.456, 9.337, 17.924], [1.799, 1.657, 14.46], [9.043, 2.326, 21.644], [10.271, 0.671, 20.058], [1.074, 5.824, 21.843], [5.204, 0.576, 22.138], [0.174, 1.585, 15.95], [5.899, 5.47, 15.17], [7.625, 8.346, 18.986], [10.405, 7.697, 19.9], [3.788, 9.33, 21.656], [1.308, 7.378, 16.882], [4.945, 4.337, 20.012], [4.669, 2.25, 17.197], [3.28, 4.727, 13.67], [6.318, 9.327, 21.842], [5.207, 4.075, 22.135], [1.192, 1.983, 19.197], [10.406, 3.486, 19.944], [6.32, 2.324, 21.849], [1.86, 5.36, 18.876], [10.461, 7.576, 22.124], [9.247, 9.402, 19.479], [9.093, 7.579, 23.594], [6.65, 0.574, 23.66], [7.795, 9.327, 23.227], [9.046, 5.828, 21.641], [8.53, 9.382, 16.125], [1.396, 4.076, 23.662], [9.091, 0.579, 23.604], [3.792, 2.323, 21.655], [6.991, 10.403, 16.874], [0.844, 7.633, 14.963], [2.266, 10.879, 19.621], [7.798, 2.325, 23.232], [10.458, 0.579, 22.129], [3.84, 4.072, 23.611], [1.944, 0.301, 12.98], [6.33, 9.784, 18.561], [6.32, 5.827, 21.841], [6.651, 4.08, 23.657], [1.398, 7.573, 23.657], [9.8, 5.91, 18.08], [9.091, 4.078, 23.597], [8.754, 2.24, 19.496], [3.792, 5.822, 21.655], [1.502, 4.012, 14.462], [1.074, 2.327, 21.847], [6.652, 7.578, 23.655], [7.829, 10.915, 19.482], [5.349, 6.82, 16.124], [2.433, 7.674, 19.372], [7.693, 2.958, 12.502], [0.734, 5.857, 14.174], [10.303, 3.346, 15.318], [2.966, 3.043, 18.792], [9.353, 0.376, 15.169], [4.9, 3.466, 14.733], [1.636, 9.345, 14.265], [9.453, 7.905, 15.026], [10.088, 5.586, 11.977], [7.79, 6.087, 19.614], [0.765, 6.693, 18.502], [3.389, 9.854, 16.064], [4.77, 6.117, 17.71], [8.149, 6.012, 14.609], [10.021, 1.957, 17.87]]}, "run_times": ["melt and quench of 2 cells with the learned potential PET-MAD, 64 runs (161 atoms): 1,928 to 7,036 s each on 4 vCPUs (AMD EPYC, Intel Xeon).", "r²SCAN relaxation, 127 runs (161 atoms): 103 to 718 s each on 16 vCPUs (AMD EPYC, Intel Xeon).", "HSE06 single point, 4 runs (161 atoms): 745 to 790 s each on 16 vCPUs (AMD EPYC, Intel Xeon)."]}